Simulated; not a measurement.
{"formula": "ZrRh5In2", "space_group": "I4/mmm", "property": "orbital make-up of the electronic states", "method": {"name": "r²SCAN, with Löwdin's projections of the states", "program": "our DFT code", "known_error": "In our tests on 61 crystals, our DFT code and VASP agreed within 0.05 eV on a centre and 1 point on a share nine times in ten, but another choice of orbitals often changes a share by 10 to 60% of itself, and typically moves a centre by 0.1 eV, or by 0.3 for an early metal's d and 0.7 for a metal's p."}, "notes": ["Our DFT code projects the states on free atoms' orbitals, made orthogonal by Löwdin's method, and our own script averages over energy, so counts and shares are approximate.", "A shell's centre is the mean energy of the middle 80% of its filled states, over all its element's atoms, and its marks are the means around their 10% and 90% points. Its count includes its share of the bonds, so a formally empty shell has one too.", "Energies are from the Fermi level, and states are counted down to −12 eV, or −17 for Zr 4d, In 5s and In 5p. A shell may have gaps between its marks, so its centre is a mean and needn't be a level. Weight in a distant band can pull a mark far out, and the centre too.", "Densities of states are of both spins, and are converged to about 5%, except beside narrow peaks and in dips. Those at the Fermi level are averaged over about 0.1 eV, so beside a steep edge they take in its tail.", "The rest of the states lies in shells that aren't named, such as most elements' outer s, or in no orbital, as between the atoms. Most metals' empty p shells aren't projected on, so their neighbours' counts and shares take in part of that weight.", "These states are calculated without spin–orbit coupling, which would split In 5p."], "values": {"filled_shells": {"Zr 4d": {"electrons_per_atom": 2.8, "centre_eV": -2.89, "lower_mark_eV": -4.6, "upper_mark_eV": -0.8}, "Rh 4d": {"electrons_per_atom": 8.3, "centre_eV": -2.54, "lower_mark_eV": -4.4, "upper_mark_eV": -0.9}, "In 5s": {"electrons_per_atom": 1.0, "centre_eV": -6.83, "lower_mark_eV": -9.5, "upper_mark_eV": -2.5}, "In 5p": {"electrons_per_atom": 2.1, "centre_eV": -4.17, "lower_mark_eV": -7.9, "upper_mark_eV": -1.1}}, "states_at_the_fermi_level_per_eV_per_atom": 0.68, "mean_states_per_eV_per_atom_in_ranges_from_the_fermi_level": {"−1.5 to 0 eV": 0.99, "−0.3 to 0 eV": 0.53, "0 to 0.3 eV": 0.96, "0 to 1.5 eV": 0.47}, "shares_at_the_fermi_level_percent": {"Rh 4d": 82, "Zr 4d": 6, "In 5p": 6, "In 5s": 1, "the rest": 4}, "states_at_the_fermi_level_per_eV_per_atom_of_its_element": {"Zr 4d": 0.35, "Rh 4d": 0.89, "In 5s": 0.023, "In 5p": 0.16}}, "structure": {"cell": {"a": 4.176, "c": 14.575}, "sites": [["Zr", "2a", 0, 0, 0], ["Rh", "2b", 0, 0, 0.5], ["Rh", "8g", 0, 0.5, 0.1253], ["In", "4e", 0, 0, 0.25]], "relaxed_in": "r²SCAN", "starting_structure": "a calculated one from the Alexandria database"}, "ground_state": {"method": "r²SCAN", "program": "our DFT code", "energy_above_hull_meV_per_atom": 88, "magnetic_order": "none"}, "notes_on_the_results": {"notes": ["Within 1.5 eV of the Fermi level the density of states, per eV and atom and averaged over about 0.1 eV, is highest (1.52) at the lower end of that range. Within 1.5 eV of the Fermi level it is lowest (0.25) at +0.80 eV."]}, "run_times": {"this_property": ["Our DFT code, r²SCAN single point with density of states (8 atoms, 9×9×9 k-mesh, 16×16×16 k-mesh for the density of states): 12 s on 16 vCPUs (AMD EPYC)."]}}